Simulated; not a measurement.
{"formula": "LiTi2O4", "space_group": "Fd-3m", "property": "sound speeds, the Debye temperature, and rough estimates of the thermal conductivity", "method": {"name": "Christoffel's equation for sound, starting from the crystal as relaxed in MS2", "program": "VASP 6.6.1", "run_in": "MS2", "by_quantity": ["Debye temperature, longitudinal speed of sound, transverse speed of sound: MS2, from the elastic constants"], "in_general": "The elastic constants, from strained cells in the ground state's own method, give the speeds and the Debye temperature. Cahill's model gives the conductivity of a glass, and Slack's formula a rough one for the crystal, with no scattering calculated and the anharmonicity guessed from Poisson's ratio. In our test on 51 measured crystals, with r²SCAN's elastic constants, Slack's was typically off by a factor of 2.6, either way. The ground state's own program gives the stresses. Our own scripts fit the elastic constants to them, and apply the published formulas.", "caveats": ["The ground state's runs didn't search the filling of the open d or f shell, so a state of lower energy, perhaps with a gap, may have been missed.", "In our tests on magnetic metals, MS2's runs in VASP on one structure settled in states up to 0.17 eV per atom apart."]}, "structure": {"origin_choice": 2, "cell": {"a": 8.37}, "sites": [["Li", "8a", 0.125, 0.125, 0.125], ["Ti", "16d", 0.5, 0.5, 0.5], ["O", "32e", 0.2621, 0.2621, 0.2621]], "relaxed_in": "MS2", "starting_structure": "a measured one from the Crystallography Open Database"}, "values": {"longitudinal_sound_speed_of_a_polycrystal_in_km/s": 7.83, "shear_sound_speed_of_a_polycrystal_in_km/s": 4.27, "Debye_mean_of_the_sound_speeds_in_km/s": 4.75, "highest_sound_speed_in_any_direction_in_km/s": 8.14, "lowest_sound_speed_in_any_direction_in_km/s": 3.73, "acoustic_impedance_of_a_polycrystal_in_MRayl": 29.6, "Debye_temperature_from_the_elastic_constants_in_K": 646, "least_lattice_thermal_conductivity_at_300_K_by_Cahill's_model_in_W/(m_K)": 1.43, "lattice_thermal_conductivity_at_300_K_by_Slack's_formula_in_W/(m_K)": null}, "notes_on_the_results": {"notes": ["Sound, from the elastic constants by VASP's MS2: in a polycrystal 7.83 km/s lengthwise and 4.27 in shear, from a bulk modulus of 140 GPa, a shear modulus of 69.0 GPa and a density of 3.78 g/cm³. Its acoustic impedance is 29.6 MRayl.", "The three waves' speeds in km/s are 7.45, 4.68 and 4.68 along a. Over all directions they range from 3.73 to 8.14.", "Debye temperature: 646 K, from a mean speed of 4.75 km/s, which is over the single crystal's directions and weights the slowest waves most.", "Cahill's model gives 1.43 W/(m K) at 300 K for the conductivity that its lattice would have as a glass, which is roughly the least that it could have.", "In MS2 it is a metal, whose electrons carry and scatter heat, so Slack's estimate is left out."]}, "run_times": {"this_calculation": ["The learned potential PET-OMat, finite-difference Hessian to precondition DFT's relaxation, 3 runs (14 atoms): 9 to 10 s each on 4 vCPUs (Intel Xeon), summing to 28 s.", "VASP, MS2 relaxation in a fixed cell for the elastic constants, 2 runs (14 atoms, 10×10×10 k-mesh, spin-polarised, 3 steps): 39 to 49 min each on 32 vCPUs (AMD EPYC).", "VASP, MS2 relaxation in a fixed cell for the elastic constants (14 atoms, 10×10×10 k-mesh, spin-polarised, 2 steps): 9.9 min on 16 vCPUs (AMD EPYC).", "Together these used 50 vCPU-hours."]}}